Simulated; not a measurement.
{"material": "AuAl₂ on Ga₂AsSb(110)", "family": "semiconductors under one contact", "design": {"semiconductor": "Ga2AsSb", "face": "(110)", "contact": "AuAl2"}, "name": "AuAl₂ on Ga₂AsSb(110)", "semiconductor": "Ga2AsSb", "semiconductor_face": "(110)", "contact": "AuAl2", "contact_structure": "fluorite type", "contact_space_group": "Fm-3m", "spin": "none, so any magnetic order is left out", "terminating_element": null, "segregated_element": null, "method": "Periodic cells of alternating semiconductor and contact, each with two interfaces and its own orientation of the contact, which takes the strain. The learned potential PET-MAD chose each cell's endings and arrangement. Our DFT code then relaxed all but the semiconductor's middle in r²SCAN (PAW, 480 eV). A barrier joins r²SCAN's Fermi level to the bulk's HSE06 band edges through the electrostatic potential in that middle, with spin–orbit coupling in the valence edge. It and the interface energy are means of the cell's two interfaces. The interface energy is against the bulk semiconductor and the strained contact, whose strain energy is the learned potential's, at the chemical potentials given, which are in the middle of any range that is left free, and against the pure element for any added atoms. That with no reservoir has each cell at the potentials that favour it least, of those that the two crystals allow with the difference between the two mixed elements held as given. A relaxation has settled once its forces are under 0.12 eV/Å and the next step promises under 0.03 eV, or once they are under 0.35 eV/Å and two steps have gained under 0.03 eV.", "check_against_measurements": {"summary": "The calculated electron barriers were compared with 84 published values, for cleanly laid metals and a few silicides on 16 semiconductors, and their difference between two semiconductors under one contact was 0.42 eV off (root mean square), or 0.38 eV without two partly finished cases. Diamond, SiC, GaN and ZnO were then set aside, as their barriers had been 0.6 to 1.2 eV off in separate checks of changing the contact, and on the other eleven it was 0.30 eV off, against 0.58 eV for predicting none, with barriers that were 0.16 eV too low on average, and nearly 0.4 eV on ZnS, ZnTe and CdTe. The difference between two contacts on one III–V crystal was worse than predicting none, and so was that between two nitrides or other such compounds on Si or Ge. On Ge, counting a later comparison, six of the seven contacts that were calculated under 0.35 eV measure 0.49 to 0.60. The ordered alloys, InAs, GaSb, AlSb, AlP, BP, BAs, BeTe, CdSe, the polar faces of CdS, compound contacts on any of these but Si and Ge, hole barriers, interface energies and the effect of changing the face are unchecked.", "properties": {"electron barrier": {"bar": "missed, with an error in a change of 0.42 eV, against a bar of 0.40 and 1.50 for predicting no change, once two partly finished cases are counted", "least_change_taken_as_resolved": "0.45 eV"}}, "failed": {"a barrier's change between two contacts on one III–V crystal": "an error in a change of 0.22 eV, against a bar of 0.40 and 0.17 for predicting no change", "a barrier's change between two nitrides or other such compounds on Si or Ge": "an error in a change of 0.36 eV, against a bar of 0.40 and 0.26 for predicting no change"}}, "notes": ["arsenic's chemical potential is against its layers as r²SCAN relaxed them, which lie much further apart than in grey arsenic", "every interface is clean and at 0 K; the search lets the outer 3 to 4 Å of each crystal mix, which for a reactive metal can take up most or all of the contact, as that may be only 11 Å thick", "the search is short and can miss the lowest arrangement, and the barriers have no image lowering or band bending", "the k-mesh is shifted to leave out the zone's centre, so states at a band's very edge aren't sampled; a negative barrier means that the Fermi level lies in the band, and its size is rough", "VASP supplied the band edges' small steps from the k-mesh to the true extrema, and the spin–orbit shift", "the two mixed elements' chemical potentials differ as the energies of formation of GaAs and GaSb do, or as nearly as the contact allows", "Ga₂AsSb is an ordered crystal, which stands for the alloy with equal parts", "a parent compound's calculated gap is 0.2 to 0.4 eV too narrow, so this crystal's is probably narrower than the real alloy's"], "caution": "Some of these results are doubtful; see the notes after them.", "electron_barrier_eV": 0.05, "hole_barrier_eV": 0.36, "hse06_band_gap_eV": 0.41, "interface_energy_J_per_m2": 0.76, "interface_energy_with_no_reservoir_J_per_m2": 0.81, "values_are": "means over the cells", "cells_without_a_result": 0, "barrier_standard_error_eV": 0.08, "barrier_standard_error_is": "from the 0.14 eV by which such a contact's cells usually scatter", "chemical_potentials_against_the_elements_eV": {"Ga": -0.2, "As": -0.63, "Sb": -0.2, "Au": -0.73, "Al": -0.36}, "cells": [{"contact_face": "(110)", "contact_strains_percent": [-1.7, -1.7], "area_angstrom2": 49.3, "formula": "Al28As14Au14Ga26Sb12", "electron_barrier_eV": -0.03, "hole_barrier_eV": 0.44, "interface_energy_J_per_m2": 0.57, "k_mesh": [4, 4, 1], "largest_force_eV_per_angstrom": 0.057, "relaxation_settled": true, "thickest_mixed_layer_angstrom": 0.0, "contact_atoms": 42, "contact_atoms_over_3.6_angstrom_from_the_semiconductors": 30, "structure_from_the_learned_potential": {"lattice_angstrom": [[4.176, 5.905, 0.0], [-4.176, 5.905, 0.0], [-0.017, -5.917, 42.26]], "species": ["Al", "Al", "Al", "Al", "Au", "Au", "Al", "Al", "Au", "Au", "Al", "Al", "Ga", "Ga", "As", "As", "Sb", "Sb", "Ga", "Ga", "As", "As", "Ga", "Ga", "Ga", "Ga", "Sb", "Sb", "As", "Ga", "As", "Ga", "Ga", "Sb", "Ga", "Sb", "As", "Ga", "As", "Ga", "Ga", "Sb", "Ga", "Sb", "As", "Ga", "As", "Ga", "Ga", "Sb", "Ga", "Sb", "As", "As", "Ga", "Ga", "Ga", "Ga", "Sb", "Sb", "As", "As", "Ga", "Ga", "Al", "Al", "Al", "Al", "Au", "Au", "Au", "Au", "Al", "Al", "Al", "Al", "Al", "Al", "Al", "Al", "Au", "Au", "Al", "Al", "Al", "Al", "Au", "Au", "Al", "Al", "Al", "Al", "Au", "Au"], "cartesian_positions_angstrom": [[2.102, 8.879, -17.912], [-2.074, 8.879, -17.912], [-2.075, 5.974, -17.812], [2.101, 5.974, -17.812], [0.015, 10.382, -17.81], [0.015, 4.477, -17.81], [0.014, 8.832, -15.798], [0.014, 2.927, -15.798], [2.102, 7.444, -15.723], [-2.073, 7.444, -15.723], [0.013, 11.854, -15.644], [0.013, 5.949, -15.644], [-2.074, 8.938, -13.651], [2.102, 8.938, -13.651], [0.013, 10.404, -13.563], [0.013, 4.498, -13.563], [-2.079, 7.401, -11.524], [2.096, 7.401, -11.524], [0.008, 11.738, -11.427], [0.008, 5.833, -11.427], [0.006, 4.424, -9.384], [0.006, 10.329, -9.384], [-2.082, 8.955, -9.402], [2.094, 8.955, -9.402], [0.002, 5.808, -7.295], [0.002, 11.714, -7.295], [-2.086, 7.382, -7.312], [2.09, 7.382, -7.312], [0.0, 10.334, -5.22], [2.088, 3.055, -5.22], [0.0, 4.429, -5.22], [-2.088, 3.055, -5.22], [0.0, 11.708, -3.132], [-2.088, 7.381, -3.132], [0.0, 5.803, -3.132], [2.088, 7.381, -3.132], [0.0, 10.334, -1.044], [2.088, 3.055, -1.044], [0.0, 4.429, -1.044], [-2.088, 3.055, -1.044], [0.0, 11.708, 1.044], [-2.088, 7.381, 1.044], [0.0, 5.803, 1.044], [2.088, 7.381, 1.044], [0.0, 10.334, 3.132], [2.088, 3.055, 3.132], [0.0, 4.429, 3.132], [-2.088, 3.055, 3.132], [0.0, 11.708, 5.22], [-2.088, 7.381, 5.22], [0.0, 5.803, 5.22], [2.088, 7.381, 5.22], [-0.003, 10.323, 7.304], [-0.003, 4.418, 7.304], [2.085, 8.949, 7.313], [-2.09, 8.949, 7.313], [-0.006, 11.733, 9.344], [-0.006, 5.828, 9.345], [2.082, 7.397, 9.437], [-2.094, 7.397, 9.437], [-0.006, 4.49, 11.483], [-0.006, 10.396, 11.483], [2.081, 8.929, 11.566], [-2.095, 8.929, 11.566], [-0.007, 5.944, 13.56], [-0.007, 11.85, 13.56], [-0.007, 8.829, 13.705], [-0.007, 2.924, 13.705], [2.082, 7.44, 13.643], [-2.094, 7.44, 13.643], [-0.006, 4.469, 15.726], [-0.006, 10.374, 15.726], [2.081, 5.966, 15.727], [-2.095, 5.966, 15.727], [2.081, 8.871, 15.827], [-2.095, 8.871, 15.827], [-0.005, 8.908, 17.916], [-0.005, 3.003, 17.916], [-0.006, 5.886, 17.922], [-0.006, 11.791, 17.922], [2.084, 7.387, 17.933], [-2.092, 7.387, 17.933], [-2.093, 5.94, 20.087], [2.083, 5.94, 20.087], [2.083, 8.835, 20.088], [-2.092, 8.835, 20.088], [-0.004, 4.436, 20.089], [-0.004, 10.341, 20.089], [-0.004, 8.906, 22.257], [-0.004, 3.0, 22.257], [-0.004, 5.884, 22.252], [-0.004, 11.789, 22.252], [2.086, 7.384, 22.246], [-2.09, 7.384, 22.246]]}, "structure_relaxed_in_r2scan": {"lattice_angstrom": [[4.176, 5.905, 0.0], [-4.176, 5.905, 0.0], [-0.018, -5.849, 42.254]], "species": ["Al", "Al", "Al", "Al", "Au", "Au", "Al", "Al", "Au", "Au", "Al", "Al", "Ga", "Ga", "As", "As", "Sb", "Sb", "Ga", "Ga", "As", "As", "Ga", "Ga", "Ga", "Ga", "Sb", "Sb", "As", "Ga", "As", "Ga", "Ga", "Sb", "Ga", "Sb", "As", "Ga", "As", "Ga", "Ga", "Sb", "Ga", "Sb", "As", "Ga", "As", "Ga", "Ga", "Sb", "Ga", "Sb", "As", "As", "Ga", "Ga", "Ga", "Ga", "Sb", "Sb", "As", "As", "Ga", "Ga", "Al", "Al", "Al", "Al", "Au", "Au", "Au", "Au", "Al", "Al", "Al", "Al", "Al", "Al", "Al", "Al", "Au", "Au", "Al", "Al", "Al", "Al", "Au", "Au", "Al", "Al", "Al", "Al", "Au", "Au"], "cartesian_positions_angstrom": [[2.1, 8.852, -17.94], [-2.075, 8.852, -17.94], [-2.075, 5.891, -17.762], [2.1, 5.891, -17.762], [0.013, 10.32, -17.819], [0.013, 4.415, -17.819], [0.012, 8.816, -15.764], [0.012, 2.911, -15.764], [2.1, 7.425, -15.728], [-2.076, 7.425, -15.728], [0.012, 11.821, -15.652], [0.012, 5.916, -15.652], [-2.077, 8.967, -13.67], [2.099, 8.967, -13.67], [0.011, 10.43, -13.533], [0.011, 4.525, -13.533], [-2.08, 7.436, -11.527], [2.095, 7.436, -11.527], [0.007, 11.77, -11.408], [0.007, 5.865, -11.408], [0.005, 4.45, -9.37], [0.005, 10.355, -9.37], [-2.082, 8.979, -9.41], [2.093, 8.979, -9.41], [0.003, 5.814, -7.292], [0.003, 11.72, -7.292], [-2.085, 7.4, -7.319], [2.091, 7.4, -7.319], [0.0, 10.334, -5.22], [2.088, 3.055, -5.22], [0.0, 4.429, -5.22], [-2.088, 3.055, -5.22], [0.0, 11.708, -3.132], [-2.088, 7.381, -3.132], [0.0, 5.803, -3.132], [2.088, 7.381, -3.132], [0.0, 10.334, -1.044], [2.088, 3.055, -1.044], [0.0, 4.429, -1.044], [-2.088, 3.055, -1.044], [0.0, 11.708, 1.044], [-2.088, 7.381, 1.044], [0.0, 5.803, 1.044], [2.088, 7.381, 1.044], [0.0, 10.334, 3.132], [2.088, 3.055, 3.132], [0.0, 4.429, 3.132], [-2.088, 3.055, 3.132], [0.0, 11.708, 5.22], [-2.088, 7.381, 5.22], [0.0, 5.803, 5.22], [2.088, 7.381, 5.22], [-0.003, 10.341, 7.288], [-0.003, 4.436, 7.288], [2.085, 8.962, 7.314], [-2.09, 8.962, 7.314], [-0.005, 11.764, 9.323], [-0.005, 5.859, 9.323], [2.083, 7.431, 9.44], [-2.092, 7.432, 9.44], [-0.006, 4.528, 11.45], [-0.006, 10.433, 11.45], [2.082, 8.968, 11.583], [-2.094, 8.968, 11.583], [-0.006, 5.93, 13.565], [-0.006, 11.835, 13.565], [-0.006, 8.831, 13.687], [-0.006, 2.926, 13.687], [2.082, 7.438, 13.646], [-2.094, 7.438, 13.646], [-0.006, 4.439, 15.738], [-0.006, 10.345, 15.738], [2.082, 5.915, 15.687], [-2.094, 5.915, 15.687], [2.082, 8.875, 15.852], [-2.094, 8.875, 15.852], [-0.006, 8.86, 17.913], [-0.006, 2.955, 17.913], [-0.006, 5.852, 17.954], [-0.006, 11.758, 17.954], [2.082, 7.348, 17.925], [-2.094, 7.348, 17.925], [-2.093, 5.896, 20.09], [2.083, 5.896, 20.09], [2.082, 8.812, 20.084], [-2.093, 8.812, 20.084], [-0.005, 4.384, 20.086], [-0.005, 10.29, 20.086], [-0.005, 8.875, 22.265], [-0.005, 2.97, 22.265], [-0.005, 5.866, 22.213], [-0.005, 11.771, 22.213], [2.083, 7.363, 22.25], [-2.093, 7.363, 22.25]]}}, {"contact_face": "(110)", "contact_strains_percent": [-1.7, -1.7], "area_angstrom2": 74.0, "formula": "Al42As18Au21Ga39Sb21", "electron_barrier_eV": 0.1, "hole_barrier_eV": 0.31, "interface_energy_J_per_m2": 0.8, "k_mesh": [4, 4, 1], "largest_force_eV_per_angstrom": 0.027, "relaxation_settled": true, "thickest_mixed_layer_angstrom": 0.0, "contact_atoms": 63, "contact_atoms_over_3.6_angstrom_from_the_semiconductors": 45, "structure_from_the_learned_potential": {"lattice_angstrom": [[4.176, 5.905, 0.0], [-8.351, 5.905, 0.0], [-0.013, -0.013, 42.726]], "species": ["Al", "Al", "Al", "Al", "Au", "Au", "Al", "Al", "Au", "Au", "Al", "Al", "Al", "Au", "Au", "Al", "Al", "Al", "Ga", "Ga", "Sb", "Ga", "Sb", "Sb", "As", "As", "As", "Ga", "Ga", "Ga", "Ga", "Ga", "Ga", "Sb", "Sb", "Sb", "As", "Ga", "As", "Ga", "As", "Ga", "Ga", "Sb", "Ga", "Sb", "Ga", "Sb", "As", "Ga", "As", "Ga", "As", "Ga", "Ga", "Sb", "Ga", "Sb", "Ga", "Sb", "As", "Ga", "As", "Ga", "As", "Ga", "Ga", "Sb", "Ga", "Sb", "Ga", "Sb", "As", "As", "As", "Ga", "Ga", "Ga", "Ga", "Ga", "Ga", "Sb", "Sb", "Sb", "As", "Ga", "As", "Ga", "As", "Ga", "Sb", "Ga", "Sb", "Ga", "Ga", "Sb", "Al", "Al", "Au", "Al", "Al", "Au", "Al", "Al", "Au", "Au", "Al", "Au", "Al", "Au", "Al", "Al", "Al", "Al", "Al", "Al", "Al", "Al", "Al", "Al", "Au", "Au", "Au", "Al", "Al", "Al", "Al", "Al", "Al", "Au", "Au", "Au", "Al", "Al", "Al", "Al", "Al", "Al", "Au", "Au", "Au"], "cartesian_positions_angstrom": [[2.512, 7.022, -16.063], [-0.3, 6.033, -16.04], [-3.106, 5.074, -15.99], [1.099, 2.087, -15.989], [-3.782, 11.411, -16.018], [-2.368, 7.551, -16.028], [-1.621, 10.015, -15.98], [-4.532, 8.96, -15.977], [-0.996, 3.581, -15.891], [1.128, 6.525, -14.018], [-0.947, 8.109, -13.96], [-3.742, 7.091, -13.925], [3.215, 4.945, -13.879], [-5.925, 8.438, -13.838], [-4.434, 4.625, -13.784], [-6.642, 5.911, -13.853], [0.365, 4.062, -13.71], [-2.352, 3.179, -13.709], [-0.042, 5.651, -11.588], [-4.131, 11.69, -11.553], [-2.114, 7.337, -11.577], [-4.235, 5.618, -11.445], [2.137, 7.422, -11.485], [-6.204, 7.433, -11.349], [-4.148, 10.37, -9.426], [-0.014, 4.476, -9.378], [-4.179, 4.378, -9.332], [-2.106, 8.944, -9.455], [-2.075, 3.077, -9.354], [-6.27, 9.077, -9.33], [-4.153, 11.713, -7.306], [-4.178, 5.805, -7.289], [-0.01, 5.822, -7.288], [-2.1, 7.385, -7.335], [-6.253, 7.394, -7.315], [2.1, 7.363, -7.305], [-4.176, 4.429, -5.22], [-2.088, 8.96, -5.22], [-4.176, 10.334, -5.22], [2.088, 3.055, -5.22], [0.0, 4.429, -5.22], [-2.088, 3.055, -5.22], [-4.176, 5.803, -3.132], [-2.088, 7.381, -3.132], [-4.176, 11.708, -3.132], [-6.264, 7.381, -3.132], [0.0, 5.803, -3.132], [2.088, 7.381, -3.132], [-4.176, 4.429, -1.044], [-2.088, 8.96, -1.044], [-4.176, 10.334, -1.044], [2.088, 3.055, -1.044], [0.0, 4.429, -1.044], [-2.088, 3.055, -1.044], [-4.176, 5.803, 1.044], [-2.088, 7.381, 1.044], [-4.176, 11.708, 1.044], [-6.264, 7.381, 1.044], [0.0, 5.803, 1.044], [2.088, 7.381, 1.044], [-4.176, 4.429, 3.132], [-2.088, 8.96, 3.132], [-4.176, 10.334, 3.132], [2.088, 3.055, 3.132], [0.0, 4.429, 3.132], [-2.088, 3.055, 3.132], [-4.176, 5.803, 5.22], [-2.088, 7.381, 5.22], [-4.176, 11.708, 5.22], [-6.264, 7.381, 5.22], [0.0, 5.803, 5.22], [2.088, 7.381, 5.22], [-0.004, 4.427, 7.301], [-4.181, 4.411, 7.295], [-4.172, 10.332, 7.312], [-6.263, 8.966, 7.296], [-2.084, 3.046, 7.307], [-2.096, 8.945, 7.32], [-0.014, 5.812, 9.37], [-4.19, 5.787, 9.362], [-4.156, 11.708, 9.395], [2.095, 7.356, 9.395], [-6.258, 7.391, 9.392], [-2.11, 7.369, 9.431], [-4.19, 4.363, 11.414], [2.075, 3.161, 11.411], [-0.021, 4.462, 11.461], [-2.084, 3.068, 11.444], [-4.156, 10.357, 11.512], [-2.116, 8.932, 11.547], [-6.213, 7.421, 13.434], [-4.248, 5.604, 13.527], [2.126, 7.403, 13.568], [-4.137, 11.679, 13.635], [-0.047, 5.633, 13.669], [-2.122, 7.316, 13.663], [-2.361, 3.169, 15.784], [0.351, 4.048, 15.791], [-4.444, 4.612, 15.865], [-6.658, 5.888, 15.932], [3.201, 4.929, 15.958], [-5.942, 8.421, 15.927], [-3.754, 7.081, 16.002], [-0.954, 8.096, 16.043], [1.114, 6.512, 16.102], [-1.009, 3.567, 17.977], [-1.632, 10.002, 18.06], [-3.794, 11.395, 18.104], [-4.546, 8.945, 18.058], [-2.38, 7.538, 18.111], [-3.119, 5.062, 18.068], [1.084, 2.071, 18.073], [-0.313, 6.019, 18.121], [2.499, 7.006, 18.142], [-1.022, 8.004, 20.264], [-6.597, 6.001, 20.245], [0.342, 4.039, 20.216], [-3.766, 7.034, 20.246], [3.188, 5.032, 20.264], [-2.357, 3.089, 20.216], [-5.898, 8.476, 20.23], [1.082, 6.514, 20.241], [-4.46, 4.559, 20.244], [-4.533, 8.96, 22.404], [2.446, 6.995, 22.403], [-3.105, 5.044, 22.404], [1.101, 2.087, 22.405], [-0.286, 6.038, 22.404], [-1.661, 9.982, 22.403], [-1.004, 3.562, 22.406], [-2.4, 7.517, 22.405], [-3.786, 11.425, 22.406], [0.342, 4.04, 24.592], [-1.022, 8.004, 24.543], [-6.597, 6.002, 24.562], [-2.357, 3.089, 24.592], [-3.766, 7.034, 24.561], [3.188, 5.034, 24.544], [-4.461, 4.559, 24.567], [-5.898, 8.478, 24.582], [1.082, 6.515, 24.57]]}, "structure_relaxed_in_r2scan": {"lattice_angstrom": [[4.176, 5.905, 0.0], [-8.351, 5.905, 0.0], [-0.015, -0.014, 42.68]], "species": ["Al", "Al", "Al", "Al", "Au", "Au", "Al", "Al", "Au", "Au", "Al", "Al", "Al", "Au", "Au", "Al", "Al", "Al", "Ga", "Ga", "Sb", "Ga", "Sb", "Sb", "As", "As", "As", "Ga", "Ga", "Ga", "Ga", "Ga", "Ga", "Sb", "Sb", "Sb", "As", "Ga", "As", "Ga", "As", "Ga", "Ga", "Sb", "Ga", "Sb", "Ga", "Sb", "As", "Ga", "As", "Ga", "As", "Ga", "Ga", "Sb", "Ga", "Sb", "Ga", "Sb", "As", "Ga", "As", "Ga", "As", "Ga", "Ga", "Sb", "Ga", "Sb", "Ga", "Sb", "As", "As", "As", "Ga", "Ga", "Ga", "Ga", "Ga", "Ga", "Sb", "Sb", "Sb", "As", "Ga", "As", "Ga", "As", "Ga", "Sb", "Ga", "Sb", "Ga", "Ga", "Sb", "Al", "Al", "Au", "Al", "Al", "Au", "Al", "Al", "Au", "Au", "Al", "Au", "Al", "Au", "Al", "Al", "Al", "Al", "Al", "Al", "Al", "Al", "Al", "Al", "Au", "Au", "Au", "Al", "Al", "Al", "Al", "Al", "Al", "Au", "Au", "Au", "Al", "Al", "Al", "Al", "Al", "Al", "Au", "Au", "Au"], "cartesian_positions_angstrom": [[2.501, 7.006, -16.056], [-0.308, 6.042, -16.039], [-3.107, 5.063, -15.984], [1.108, 2.095, -15.993], [-3.789, 11.43, -16.009], [-2.372, 7.536, -16.026], [-1.649, 10.006, -15.961], [-4.509, 8.964, -15.951], [-0.998, 3.572, -15.893], [1.104, 6.518, -14.007], [-0.966, 8.107, -13.95], [-3.754, 7.08, -13.927], [3.226, 4.955, -13.857], [-5.91, 8.444, -13.842], [-4.451, 4.619, -13.801], [-6.631, 5.912, -13.847], [0.378, 4.051, -13.73], [-2.388, 3.159, -13.732], [-0.034, 5.664, -11.571], [-4.109, 11.676, -11.55], [-2.122, 7.344, -11.568], [-4.235, 5.601, -11.446], [2.155, 7.416, -11.476], [-6.189, 7.414, -11.334], [-4.158, 10.375, -9.405], [-0.012, 4.48, -9.353], [-4.183, 4.383, -9.311], [-2.115, 8.958, -9.456], [-2.082, 3.097, -9.347], [-6.275, 9.078, -9.331], [-4.151, 11.711, -7.305], [-4.177, 5.808, -7.283], [-0.012, 5.833, -7.279], [-2.102, 7.396, -7.338], [-6.253, 7.4, -7.314], [2.104, 7.37, -7.308], [-4.176, 4.429, -5.22], [-2.088, 8.96, -5.22], [-4.176, 10.334, -5.22], [2.088, 3.055, -5.22], [0.0, 4.429, -5.22], [-2.088, 3.055, -5.22], [-4.176, 5.803, -3.132], [-2.088, 7.381, -3.132], [-4.176, 11.708, -3.132], [-6.264, 7.381, -3.132], [0.0, 5.803, -3.132], [2.088, 7.381, -3.132], [-4.176, 4.429, -1.044], [-2.088, 8.96, -1.044], [-4.176, 10.334, -1.044], [2.088, 3.055, -1.044], [0.0, 4.429, -1.044], [-2.088, 3.055, -1.044], [-4.176, 5.803, 1.044], [-2.088, 7.381, 1.044], [-4.176, 11.708, 1.044], [-6.264, 7.381, 1.044], [0.0, 5.803, 1.044], [2.088, 7.381, 1.044], [-4.176, 4.429, 3.132], [-2.088, 8.96, 3.132], [-4.176, 10.334, 3.132], [2.088, 3.055, 3.132], [0.0, 4.429, 3.132], [-2.088, 3.055, 3.132], [-4.176, 5.803, 5.22], [-2.088, 7.381, 5.22], [-4.176, 11.708, 5.22], [-6.264, 7.381, 5.22], [0.0, 5.803, 5.22], [2.088, 7.381, 5.22], [-0.002, 4.431, 7.297], [-4.181, 4.414, 7.289], [-4.172, 10.336, 7.304], [-6.264, 8.962, 7.305], [-2.086, 3.047, 7.315], [-2.099, 8.943, 7.328], [-0.014, 5.821, 9.366], [-4.187, 5.788, 9.358], [-4.153, 11.703, 9.396], [2.101, 7.36, 9.399], [-6.255, 7.392, 9.396], [-2.11, 7.374, 9.436], [-4.194, 4.37, 11.397], [2.072, 3.158, 11.419], [-0.018, 4.465, 11.441], [-2.091, 3.086, 11.44], [-4.164, 10.364, 11.497], [-2.124, 8.943, 11.55], [-6.199, 7.402, 13.424], [-4.248, 5.587, 13.536], [2.144, 7.404, 13.569], [-4.119, 11.665, 13.642], [-0.042, 5.651, 13.659], [-2.133, 7.328, 13.661], [-2.403, 3.144, 15.826], [0.364, 4.037, 15.823], [-4.465, 4.605, 15.893], [-6.646, 5.897, 15.939], [3.212, 4.941, 15.95], [-5.924, 8.429, 15.935], [-3.767, 7.066, 16.02], [-0.98, 8.093, 16.045], [1.09, 6.504, 16.101], [-1.012, 3.559, 17.988], [-1.663, 9.992, 18.055], [-3.804, 11.415, 18.104], [-4.524, 8.95, 18.046], [-2.387, 7.522, 18.122], [-3.122, 5.049, 18.078], [1.094, 2.081, 18.088], [-0.323, 6.029, 18.134], [2.486, 6.992, 18.152], [-1.027, 7.981, 20.264], [-6.589, 6.015, 20.222], [0.346, 4.027, 20.222], [-3.779, 7.024, 20.228], [3.193, 5.059, 20.272], [-2.372, 3.091, 20.214], [-5.879, 8.502, 20.226], [1.075, 6.509, 20.24], [-4.486, 4.543, 20.236], [-4.514, 8.983, 22.39], [2.445, 6.99, 22.39], [-3.102, 5.024, 22.389], [1.094, 2.116, 22.39], [-0.291, 6.03, 22.39], [-1.686, 9.965, 22.389], [-1.016, 3.558, 22.389], [-2.42, 7.498, 22.39], [-3.764, 11.451, 22.39], [0.346, 4.027, 24.557], [-1.027, 7.981, 24.515], [-6.588, 6.016, 24.557], [-2.373, 3.091, 24.564], [-3.78, 7.024, 24.55], [3.192, 5.059, 24.506], [-4.486, 4.543, 24.542], [-5.879, 8.502, 24.553], [1.075, 6.509, 24.538]]}}, {"contact_face": "(100)", "contact_strains_percent": [4.2, -1.7], "area_angstrom2": 74.0, "formula": "Al32As16Au18Ga34Sb18", "electron_barrier_eV": 0.08, "hole_barrier_eV": 0.33, "interface_energy_J_per_m2": 0.91, "rough_electron_barriers_at_the_semiconductors_upper_and_lower_faces_from_the_field_in_its_middle_eV": [-0.02, 0.18], "k_mesh": [4, 2, 1], "largest_force_eV_per_angstrom": 0.05, "relaxation_settled": true, "thickest_mixed_layer_angstrom": 0.1, "contact_atoms": 50, "contact_atoms_over_3.6_angstrom_from_the_semiconductors": 33, "structure_from_the_learned_potential": {"lattice_angstrom": [[0.0, 5.905, 0.0], [-12.527, 0.0, 0.0], [5.583, 1.635, 36.784]], "species": ["Au", "Au", "Au", "Au", "Al", "Al", "Al", "Al", "Al", "Al", "Al", "Al", "Au", "Au", "Au", "Au", "Ga", "Ga", "Sb", "Sb", "Ga", "Sb", "As", "As", "As", "Ga", "Ga", "Ga", "Ga", "Ga", "Ga", "Sb", "Sb", "Sb", "As", "Ga", "As", "Ga", "As", "Ga", "Ga", "Sb", "Ga", "Sb", "Ga", "Sb", "As", "Ga", "As", "Ga", "As", "Ga", "Ga", "Sb", "Ga", "Sb", "Ga", "Sb", "As", "Ga", "As", "Ga", "As", "Ga", "Ga", "Sb", "Ga", "Sb", "Ga", "Sb", "As", "As", "As", "Ga", "Ga", "Ga", "Ga", "Ga", "Sb", "Ga", "Sb", "Sb", "Au", "Au", "Ga", "As", "Al", "Al", "Al", "Al", "Al", "Al", "Al", "Al", "Au", "Au", "Au", "Au", "Al", "Al", "Al", "Al", "Al", "Al", "Al", "Al", "Au", "Au", "Au", "Au", "Al", "Al", "Al", "Al", "Al", "Al", "Al", "Al"], "cartesian_positions_angstrom": [[-2.084, 0.585, -16.256], [-8.348, 0.594, -16.217], [-11.456, 3.542, -16.235], [-5.235, 3.543, -16.223], [-3.591, 2.112, -14.79], [-0.578, 2.116, -14.799], [-9.881, 4.999, -14.755], [-6.828, 4.994, -14.754], [-9.886, 2.101, -14.748], [-3.618, 4.992, -14.78], [-6.814, 2.102, -14.743], [-0.548, 4.989, -14.785], [-11.554, 0.567, -13.448], [-5.152, 0.562, -13.449], [-2.082, 3.603, -13.252], [-8.355, 3.61, -13.209], [-0.572, 5.262, -11.778], [-3.594, 5.266, -11.782], [-6.719, 1.837, -11.678], [-9.981, 1.836, -11.675], [-8.348, 5.539, -11.532], [-2.078, 1.578, -11.481], [-0.042, 4.419, -9.437], [-4.124, 4.42, -9.438], [-8.347, 4.521, -9.265], [-10.43, 3.144, -9.394], [-6.262, 3.144, -9.396], [-2.083, 2.986, -9.287], [-12.515, 5.781, -7.33], [-4.183, 5.781, -7.33], [-8.349, 5.879, -7.229], [-10.458, 1.498, -7.343], [-6.24, 1.498, -7.344], [-2.085, 1.413, -7.246], [-8.351, 4.429, -5.22], [-10.439, 3.055, -5.22], [-4.176, 4.429, -5.22], [-6.264, 3.055, -5.22], [-12.527, 4.429, -5.22], [-2.088, 3.055, -5.22], [-8.351, 5.803, -3.132], [-10.439, 1.476, -3.132], [-4.176, 5.803, -3.132], [-6.264, 1.476, -3.132], [-12.527, 5.803, -3.132], [-2.088, 1.476, -3.132], [-8.351, 4.429, -1.044], [-10.439, 3.055, -1.044], [-4.176, 4.429, -1.044], [-6.264, 3.055, -1.044], [-12.527, 4.429, -1.044], [-2.088, 3.055, -1.044], [-8.351, 5.803, 1.044], [-10.439, 1.476, 1.044], [-4.176, 5.803, 1.044], [-6.264, 1.476, 1.044], [-12.527, 5.803, 1.044], [-2.088, 1.476, 1.044], [-8.351, 4.429, 3.132], [-10.439, 3.055, 3.132], [-4.176, 4.429, 3.132], [-6.264, 3.055, 3.132], [-12.527, 4.429, 3.132], [-2.088, 3.055, 3.132], [-8.351, 5.803, 5.22], [-10.439, 1.476, 5.22], [-4.176, 5.803, 5.22], [-6.264, 1.476, 5.22], [-12.527, 5.803, 5.22], [-2.088, 1.476, 5.22], [-0.036, 4.37, 7.222], [-4.146, 4.412, 7.309], [-8.358, 4.449, 7.338], [-10.43, 3.092, 7.294], [-6.252, 3.058, 7.334], [-2.123, 2.973, 7.391], [-0.051, 0.292, 8.782], [-8.474, 5.921, 9.358], [-6.191, 1.344, 9.351], [-4.075, 5.659, 9.46], [-10.509, 1.68, 9.501], [-2.002, 1.674, 9.795], [-2.845, 5.264, 11.639], [-12.198, 2.216, 11.684], [-5.92, 2.327, 11.701], [-8.928, 5.135, 11.74], [-1.224, 3.765, 13.008], [-4.3, 3.744, 13.06], [-10.627, 3.669, 13.083], [-10.587, 0.76, 13.097], [-1.205, 0.728, 13.117], [-4.39, 0.788, 13.128], [-7.442, 3.678, 13.184], [-7.428, 0.786, 13.194], [-12.119, 5.176, 14.546], [-2.744, 2.254, 14.535], [-9.07, 2.233, 14.59], [-5.882, 5.16, 14.618], [-1.181, 3.714, 16.038], [-10.599, 0.744, 16.095], [-7.479, 3.697, 16.097], [-4.305, 0.767, 16.063], [-10.602, 3.711, 16.097], [-7.48, 0.748, 16.09], [-4.308, 3.697, 16.074], [-1.189, 0.758, 16.047], [-2.744, 5.19, 17.543], [-12.176, 2.227, 17.562], [-9.032, 5.177, 17.579], [-5.884, 2.224, 17.555], [-1.206, 0.753, 19.05], [-10.611, 3.702, 19.05], [-7.449, 0.748, 19.045], [-4.31, 3.705, 19.033], [-10.612, 0.748, 19.048], [-7.449, 3.701, 19.046], [-4.314, 0.75, 19.04], [-1.211, 3.704, 19.04]]}, "structure_relaxed_in_r2scan": {"lattice_angstrom": [[0.0, 5.905, 0.0], [-12.527, 0.0, 0.0], [5.568, 1.669, 36.722]], "species": ["Au", "Au", "Au", "Au", "Al", "Al", "Al", "Al", "Al", "Al", "Al", "Al", "Au", "Au", "Au", "Au", "Ga", "Ga", "Sb", "Sb", "Ga", "Sb", "As", "As", "As", "Ga", "Ga", "Ga", "Ga", "Ga", "Ga", "Sb", "Sb", "Sb", "As", "Ga", "As", "Ga", "As", "Ga", "Ga", "Sb", "Ga", "Sb", "Ga", "Sb", "As", "Ga", "As", "Ga", "As", "Ga", "Ga", "Sb", "Ga", "Sb", "Ga", "Sb", "As", "Ga", "As", "Ga", "As", "Ga", "Ga", "Sb", "Ga", "Sb", "Ga", "Sb", "As", "As", "As", "Ga", "Ga", "Ga", "Ga", "Ga", "Sb", "Ga", "Sb", "Sb", "Au", "Au", "Ga", "As", "Al", "Al", "Al", "Al", "Al", "Al", "Al", "Al", "Au", "Au", "Au", "Au", "Al", "Al", "Al", "Al", "Al", "Al", "Al", "Al", "Au", "Au", "Au", "Au", "Al", "Al", "Al", "Al", "Al", "Al", "Al", "Al"], "cartesian_positions_angstrom": [[-2.07, 0.583, -16.22], [-8.338, 0.572, -16.25], [-11.466, 3.523, -16.219], [-5.203, 3.53, -16.2], [-3.58, 2.095, -14.776], [-0.565, 2.099, -14.78], [-9.866, 4.996, -14.796], [-6.818, 4.992, -14.786], [-9.856, 2.08, -14.782], [-3.608, 4.998, -14.755], [-6.82, 2.081, -14.773], [-0.527, 4.995, -14.764], [-11.513, 0.561, -13.421], [-5.169, 0.551, -13.42], [-2.064, 3.594, -13.261], [-8.352, 3.597, -13.259], [-0.616, 5.303, -11.773], [-3.559, 5.26, -11.783], [-6.773, 1.834, -11.672], [-9.946, 1.834, -11.648], [-8.359, 5.494, -11.537], [-2.118, 1.609, -11.458], [-0.056, 4.425, -9.432], [-4.132, 4.425, -9.434], [-8.355, 4.516, -9.247], [-10.437, 3.156, -9.386], [-6.276, 3.152, -9.396], [-2.096, 3.007, -9.264], [-12.518, 5.78, -7.332], [-4.187, 5.782, -7.332], [-8.351, 5.885, -7.231], [-10.465, 1.503, -7.343], [-6.24, 1.504, -7.346], [-2.088, 1.412, -7.242], [-8.351, 4.429, -5.22], [-10.439, 3.055, -5.22], [-4.176, 4.429, -5.22], [-6.264, 3.055, -5.22], [-12.527, 4.429, -5.22], [-2.088, 3.055, -5.22], [-8.351, 5.803, -3.132], [-10.439, 1.476, -3.132], [-4.176, 5.803, -3.132], [-6.264, 1.476, -3.132], [-12.527, 5.803, -3.132], [-2.088, 1.476, -3.132], [-8.351, 4.429, -1.044], [-10.439, 3.055, -1.044], [-4.176, 4.429, -1.044], [-6.264, 3.055, -1.044], [-12.527, 4.429, -1.044], [-2.088, 3.055, -1.044], [-8.351, 5.803, 1.044], [-10.439, 1.476, 1.044], [-4.176, 5.803, 1.044], [-6.264, 1.476, 1.044], [-12.527, 5.803, 1.044], [-2.088, 1.476, 1.044], [-8.351, 4.429, 3.132], [-10.439, 3.055, 3.132], [-4.176, 4.429, 3.132], [-6.264, 3.055, 3.132], [-12.527, 4.429, 3.132], [-2.088, 3.055, 3.132], [-8.351, 5.803, 5.22], [-10.439, 1.476, 5.22], [-4.176, 5.803, 5.22], [-6.264, 1.476, 5.22], [-12.527, 5.803, 5.22], [-2.088, 1.476, 5.22], [-0.052, 4.338, 7.21], [-4.159, 4.402, 7.302], [-8.362, 4.45, 7.333], [-10.435, 3.084, 7.303], [-6.261, 3.05, 7.34], [-2.156, 2.948, 7.403], [-0.024, 0.261, 8.771], [-8.452, 5.921, 9.35], [-6.182, 1.365, 9.374], [-4.138, 5.59, 9.493], [-10.495, 1.663, 9.503], [-1.962, 1.628, 9.823], [-2.806, 5.292, 11.626], [-12.199, 2.287, 11.64], [-5.939, 2.279, 11.755], [-8.94, 5.153, 11.741], [-1.206, 3.783, 13.039], [-4.307, 3.777, 13.022], [-10.635, 3.697, 13.096], [-10.603, 0.801, 13.094], [-1.198, 0.772, 13.112], [-4.366, 0.813, 13.147], [-7.452, 3.706, 13.17], [-7.463, 0.784, 13.178], [-12.122, 5.224, 14.555], [-2.747, 2.29, 14.528], [-9.067, 2.249, 14.589], [-5.884, 5.191, 14.603], [-1.176, 3.747, 16.015], [-10.593, 0.776, 16.082], [-7.482, 3.72, 16.073], [-4.301, 0.788, 16.046], [-10.598, 3.738, 16.076], [-7.479, 0.767, 16.067], [-4.311, 3.724, 16.055], [-1.192, 0.786, 16.051], [-2.749, 5.198, 17.494], [-12.165, 2.257, 17.549], [-9.024, 5.206, 17.54], [-5.895, 2.243, 17.535], [-1.208, 0.752, 19.008], [-10.589, 3.726, 19.016], [-7.468, 0.766, 19.029], [-4.317, 3.746, 19.004], [-10.592, 0.761, 19.037], [-7.468, 3.713, 19.014], [-4.318, 0.751, 18.997], [-1.214, 3.743, 19.017]]}}], "notes_on_the_results": {"notes": ["at electron barriers under 0.19 eV the Fermi level is inside r²SCAN's own conduction band, whose electrons may hold the barrier up", "the search could add or remove atoms at the chemical potentials given, as if from a reservoir, and the interface energy includes what that gained; had the two crystals been their only source, with pure elements left over or the alloy's proportions shifted, the same cells would give 0.81 J/m², or less if those elements reacted in turn"]}, "run_times": ["structure search with the learned potential PET-MAD, 3 runs (94 to 141 atoms): 455 to 829 s each on 16 vCPUs (AMD EPYC).", "r²SCAN relaxation in our DFT code, 3 runs (94 to 141 atoms): 52 to 160 s each on 16 vCPUs (AMD EPYC, Intel Xeon).", "r²SCAN single point in our DFT code (94 atoms): 486 s on 16 vCPUs (Intel Xeon).", "r²SCAN single point in our DFT code, 2 runs (118 to 141 atoms): 96 to 257 s each on 16 vCPUs (AMD EPYC)."]}